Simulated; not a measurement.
{"formula": "CsLiHgCl4", "space_group": "P2_1/m", "property": "relaxed structure and formation energy", "method": {"name": "r²SCAN+rVV10", "program": "dft"}, "notes": ["A learned potential took the relaxation's first steps, and DFT finished it. No distortion of lower symmetry was looked for, except any that an order of spins or orbitals brings, so the crystal may be unstable against one.", "The values with spin–orbit coupling rest on a further run, with no atom moved. All the others leave it out.", "The hull is built from a list of measured and predicted phases of these elements, in the same method. Most of those were relaxed by a learned potential and then loosely by DFT, which in a few left the potential's cell as it was.", "A label such as Cl1 counts that element's sites, in the structure's order.", "The formation energy is relative to bcc Cs, bcc Li, solid Hg and Cl₂ molecules.", "Our list of phases has no other structure of this formula, so none was compared.", "The gap of a halide in r²SCAN+rVV10 is typically 25 to 35% too narrow, by our tests."], "structure": {"cell": {"a": 6.45, "b": 6.962, "c": 9.052, "beta": 102.73}, "sites": [["Cs", "2e", 0.2216, 0.25, 0.0486], ["Li", "2e", 0.1116, 0.25, 0.4924], ["Hg", "2e", 0.7326, 0.25, 0.6579], ["Cl", "2e", 0.4559, 0.25, 0.4299], ["Cl", "2e", 0.6734, 0.25, 0.9196], ["Cl", "4f", 0.046, 0.0031, 0.6922]], "relaxed_in": "r²SCAN+rVV10", "before_relaxation": {"source": "a calculated one from the Alexandria database", "space_group": "P2_1/m", "cell": {"a": 6.846, "b": 7.199, "c": 9.234, "beta": 102.21}, "sites": [["Cs", "2e", 0.2269, 0.25, 0.0439], ["Li", "2e", 0.1065, 0.25, 0.4964], ["Hg", "2e", 0.7225, 0.25, 0.6636], ["Cl", "2e", 0.4456, 0.25, 0.4482], ["Cl", "2e", 0.6819, 0.25, 0.929], ["Cl", "4f", 0.0174, 0.0068, 0.6886]]}}, "values": {"formation_energy_eV_per_atom": -1.618, "energy_above_hull_meV_per_atom": 63, "cohesive_energy_eV_per_atom": 2.82, "band_gap_eV": 3.12, "gap_is_direct": false, "least_direct_gap_eV": 3.16, "density_g_per_cm3": 4.04, "volume_Å3_per_atom": 28.32, "magnetic_order": "none", "formation_energy_with_spin_orbit_eV_per_atom": -1.617, "band_gap_with_spin_orbit_eV": 3.12, "least_direct_gap_with_spin_orbit_eV": 3.15, "dimensions_of_bonding": 3, "is_polar": false, "nearest_neighbours_Å": {"Hg–Cl": 2.41, "Li–Cl": 2.41, "Cs–Cl": 3.37}, "neighbours": {"Cs": "9 Cl at 3.37 to 3.66 Å", "Li": "5 Cl (1 at 2.41, 2 at 2.49 and 2 at 2.60 Å) [LiCl₅ square pyramid]", "Hg": "4 Cl (1 at 2.41, 1 at 2.48 and 2 at 2.62 Å) [HgCl₄, with angles of 82, 99, 121 and 125°]", "Cl1": "1 Li at 2.41 Å, 1 Hg at 2.41 Å and 1 Cs at 3.45 Å", "Cl2": "1 Hg at 2.48 Å and 4 Cs (1 at 3.37, 1 at 3.47 and 2 at 3.55 Å)", "Cl3": "2 Li at 2.49 and 2.60 Å, 1 Hg at 2.62 Å and 2 Cs at 3.61 and 3.66 Å"}, "shortest_distances_of_other_pairs_Å": {"Li–Hg": 3.14, "Li–Li": 3.78}, "lowest_mixture_of_other_formulas": [{"formula": "CsHgCl3", "space_group": "P3_2", "share_of_atoms": 0.714, "formation_energy_eV_per_atom": -1.502, "structure_is_from": "the Materials Project"}, {"formula": "LiCl", "space_group": "Fm-3m", "share_of_atoms": 0.286, "formation_energy_eV_per_atom": -2.126, "structure_is_from": "the Materials Project"}], "energy_above_that_mixture_meV_per_atom": 63}, "notes_on_the_results": {"notes": ["Through its 5 Cl, Li shares edges with 2 Li and 1 Hg, and corners with 3 Hg. Through its 4 Cl, Hg shares an edge with 1 Li, and corners with 3 Li. That count leaves out Cs.", "No moments survive from a start with parallel spins.", "The band gap is indirect, from the zone-boundary point k = (0, 0, 0.5) to Γ. The least direct gap lies at Γ. Here k is in the reciprocal axes of the conventional cell."], "on_the_method": {"known_error": "On compounds with a large volume per atom in our tests, it missed measured formation enthalpies by 0.06 eV per atom and volumes by 1.7% on average. Its competing phases and elements may have used any of our builds. Put on one zero, their energies agreed within 0.13 meV per atom in nine of ten, but about one magnetic run in fifty ended in another state."}}, "run_times": {"relaxation_and_ground_state": ["The learned potential PET-MAD, first guess at the structure, which DFT may not use (14 atoms): 16 s on 4 vCPUs (AMD EPYC).", "r²SCAN+rVV10 single point, 2 runs (14 atoms): 16 s (18 k-points) and 28 s (24 k-points, spin-polarised) on 4 vCPUs (Intel Xeon).", "r²SCAN+rVV10 single point (14 atoms, 96 k-points): 13 s on 16 vCPUs (Intel Xeon).", "r²SCAN+rVV10 relaxation (14 atoms, 24 k-points, 7 steps): 10 s on 16 vCPUs (Intel Xeon).", "r²SCAN+rVV10 single point with band energies, 2 runs (14 atoms, 24 k-points): 11 s (bands at 85 k-points) and 17 s (bands at 35 k-points) on 16 vCPUs (Intel Xeon).", "r²SCAN+rVV10+SOC single point with band energies (14 atoms, 18 k-points, bands at 12 k-points): 17 s on 16 vCPUs (Intel Xeon).", "Together these used 22 vCPU-minutes."]}}